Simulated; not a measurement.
{"formula": "BaB6", "space_group": "Pm-3m", "property": "relaxed structure and ground state", "method": {"name": "PBE0", "program": "dft", "in_general": "The crystal is relaxed with density functional theory in a plane-wave PAW code, using PBE0, a hybrid functional with a quarter of exact exchange, with spin. DFT starts from a learned potential's guess (PET-MAD or PET-OMat) where that lies near the starting structure, and from the starting structure too where the guess goes far. A few collinear magnetic orders are tried wherever a moment survives, and the relaxation keeps the starting symmetry unless such an order lowers it. All this is at 0 K, for perfectly ordered crystals, without zero-point energy, spin–orbit coupling, a Hubbard U or long-range dispersion forces. Here r²SCAN relaxes each crystal first and searches its magnetic orders. PBE0 then relaxes it again on a coarser k-mesh, and its energy is corrected to the usual mesh by the change that r²SCAN shows between the two. In HSE06, where we tested it, that leaves an error of about 2 meV per atom in an insulator, and up to 20 in a metal. Where both functionals give a crystal no moments and a gap of over 0.15 eV, and r²SCAN shows that the coarser mesh displaces its structure, that is corrected in the same way."}, "structure": {"cell": {"a": 4.256}, "sites": [["Ba", "1a", 0, 0, 0], ["B", "6f", 0.2062, 0.5, 0.5]], "relaxed_in": "PBE0", "starting_structure": "a measured one from the Crystallography Open Database", "before_relaxation": {"space_group": "Pm-3m", "cell": {"a": 4.268}, "sites": [["Ba", "1a", 0, 0, 0], ["B", "6f", 0.207, 0.5, 0.5]]}}, "values": {"volume_Å3_per_atom": 11.01, "density_g_per_cm3": 4.36, "formation_energy_eV_per_atom": -0.47, "band_gap_eV": 1.04, "least_direct_gap_eV": 1.04, "magnetic_order": "none"}, "measured": ["Measured at an unlisted temperature: a = 4.268 Å (Comptes Rendus Hebdomadaires des Seances de l'Academie des Sciences 234, 2621, 1952; COD 1009052). The relaxed volume is 0.8% smaller. In the measured cell, the relaxed fractional coordinates put every atom within 0.01 Å of its measured place."], "notes_on_the_results": {"notes": ["Relaxed BaB₆: space group Pm-3m, 7 atoms in the primitive cell, 11.01 Å³ per atom, 4.36 g/cm³", "Neighbours: Ba has 24 B at 3.13 Å. B has 5 B (1 at 1.75 and 4 at 1.77 Å) and 4 Ba at 3.13 Å.", "Formation energy: −0.470 eV per atom, from bcc Ba (space group Im-3m) and α-rhombohedral B (space group R-3m).", "Magnetism: no moments.", "r²SCAN had relaxed the crystal to 11.10 Å³ per atom. On PBE0's coarser k-mesh, r²SCAN has false forces of up to 0.03 eV/Å and a false stress of up to 0.04 GPa, which couldn't be corrected for. So the structure is less sure than usual.", "Band gap (PBE0): 1.04 eV, direct, at X. On this structure r²SCAN has no gap."]}, "run_times": {"this_calculation": ["r²SCAN single point, 9 runs (7 atoms): from 1 s (5×5×5 k-mesh) to 7 s (108 k-points, spin-polarised) on 4 vCPUs (Intel Xeon), summing to 30 s.", "r²SCAN relaxation, 3 runs (7 atoms): from 7 s (500 k-points, 4 steps) to 18 s (1,024 k-points, 5 steps) on 4 vCPUs (Intel Xeon), summing to 38 s.", "PBE0 relaxation (7 atoms, 5×5×5 k-mesh, 5 steps): 21 s on 16 vCPUs (AMD EPYC).", "r²SCAN single point with band energies, 4 runs (7 atoms, 9×9×9 k-mesh): from 3 s (bands at 6 k-points) to 12 s (bands at 338 k-points) on 4 vCPUs (Intel Xeon), summing to 23 s.", "PBE0 single point (7 atoms, 256 k-points): 8 s on 16 vCPUs (AMD EPYC).", "Together these used 14 vCPU-minutes."]}}